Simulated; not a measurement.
{"formula": "Na2V(SO4)F3", "space_group": "P-1", "property": "electric field gradients and quadrupole couplings", "method": {"name": "r²SCAN+U (U = 1 eV on V)", "program": "dft", "known_error": "In our tests on 74 crystals, none a known magnet or with a U, 83 quadrupole couplings lay typically 10% from the measured ones, but small ones can be far off, and in four salts with nearly degenerate d orbitals Fe's Mössbauer splittings were mostly 1.6 to 3 times too large."}, "notes": ["The gradients are for atoms at rest. Vzz is the tensor's principal value of largest size. A coupling is the size of eQVzz/h, for the isotope's tabulated quadrupole moment Q (Stone, IAEA, INDC(NDS)-0833, 2021). A site's number counts its element's sites in the structure's order.", "The gradients are those of the magnetic state, whose order, uneven filling of the orbitals or slight distortion can give a site a gradient or an asymmetry that the structure's symmetry forbids. Where it makes a site's atoms differ, the largest is given. An NQR line leaves out the hyperfine field of that order, which would split it.", "The remaining notes are on the crystal's structure and ground state.", "In our tests on oxides, the gap in r²SCAN with a U missed measured ones by 0.5 eV on average, and was about as often too wide as too narrow.", "r²SCAN+U can choose the wrong magnetic order, or give one to a crystal that really has none."], "caution": "Some of these results are doubtful; see the notes after them.", "structure": {"cell": {"a": 6.336, "b": 6.408, "c": 7.411, "alpha": 66, "beta": 89.4, "gamma": 85.65}, "sites": [["Na", "2i", 0.2945, 0.3191, 0.2004], ["Na", "2i", 0.4647, 0.2244, 0.7139], ["V", "1a", 0, 0, 0], ["V", "1g", 0, 0.5, 0.5], ["S", "2i", 0.228, 0.7084, 0.7735], ["O", "2i", 0.0472, 0.7068, 0.6466], ["O", "2i", 0.1276, 0.7335, 0.9508], ["O", "2i", 0.3593, 0.8965, 0.6683], ["O", "2i", 0.355, 0.4885, 0.8491], ["F", "2i", 0.0781, 0.2263, 0.7333], ["F", "2i", 0.2651, 0.0218, 0.1066], ["F", "2i", 0.2871, 0.4956, 0.4231]], "relaxed_in": "r²SCAN+U (U = 1 eV on V)", "starting_structure": "a calculated one from the Materials Cloud three-dimensional crystals database, as copied in the data set Massive Atomic Diversity"}, "values": {"sites": {"Na1": {"Vzz_1e21_V_per_m2": -0.74, "asymmetry": 0.76, "Vzz_axis": "towards a neighbouring F", "isotope": "23Na", "quadrupole_coupling_size_MHz": 1.85, "highest_NQR_line_MHz": 1.01}, "Na2": {"Vzz_1e21_V_per_m2": 0.98, "asymmetry": 0.55, "Vzz_axis": "at 82° to its shortest bond (to F)", "isotope": "23Na", "quadrupole_coupling_size_MHz": 2.48, "highest_NQR_line_MHz": 1.3}, "V1": {"Vzz_1e21_V_per_m2": -7.0, "asymmetry": 0.73, "isotope": "51V", "quadrupole_coupling_size_MHz": 8.8, "highest_NQR_line_MHz": 1.78}, "V2": {"Vzz_1e21_V_per_m2": -8.78, "asymmetry": 0.5, "isotope": "51V", "quadrupole_coupling_size_MHz": 11.0, "highest_NQR_line_MHz": 2.31}, "S": {"Vzz_1e21_V_per_m2": -2.63, "asymmetry": 0.93, "isotope": "33S", "quadrupole_coupling_size_MHz": 4.42, "highest_NQR_line_MHz": 2.5}, "O1": {"Vzz_1e21_V_per_m2": 14.1, "asymmetry": 0.24, "isotope": "17O", "quadrupole_coupling_size_MHz": 8.71, "highest_NQR_line_MHz": 2.58}, "O2": {"Vzz_1e21_V_per_m2": 13.9, "asymmetry": 0.16, "isotope": "17O", "quadrupole_coupling_size_MHz": 8.62, "highest_NQR_line_MHz": 2.57}, "O3": {"Vzz_1e21_V_per_m2": 13.0, "asymmetry": 0.09, "isotope": "17O", "quadrupole_coupling_size_MHz": 8.02, "highest_NQR_line_MHz": 2.4}, "O4": {"Vzz_1e21_V_per_m2": 13.2, "asymmetry": 0.1, "isotope": "17O", "quadrupole_coupling_size_MHz": 8.16, "highest_NQR_line_MHz": 2.44}, "F1": {"Vzz_1e21_V_per_m2": 10.0, "asymmetry": 0.5}, "F2": {"Vzz_1e21_V_per_m2": 5.95, "asymmetry": 0.69}, "F3": {"Vzz_1e21_V_per_m2": 5.2, "asymmetry": 0.67}}}, "ground_state": {"method": "r²SCAN+U", "program": "dft", "energy_above_hull_meV_per_atom": 0, "magnetic_order": "ferrimagnetic"}, "notes_on_the_results": {"notes": ["Where the asymmetry is near 1, Vzz's sign and axis say little.", "The remaining notes are on the crystal's structure and ground state.", "Its opposed V moments are equal, as in an antiferromagnet, and it counts as ferrimagnetic only because no symmetry relates their sites.", "The electrons with a U may settle in several states, and this is the lowest that a search found in this cell."]}, "run_times": {"this_property": ["r²SCAN+U single point with electric field gradients (22 atoms, 160 k-points, spin-polarised): 61 s on 16 vCPUs (AMD EPYC)."]}}